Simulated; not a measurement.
{"formula": "FrAlCr2O8", "space_group": "P-3m1", "property": "electric field gradients and quadrupole couplings", "method": {"name": "r²SCAN+U (U = 1 eV on Cr)", "program": "dft", "known_error": "In our tests on 74 crystals, none a known magnet or with a U, 83 quadrupole couplings lay typically 10% from the measured ones, but small ones can be far off, and in four salts with nearly degenerate d orbitals Fe's Mössbauer splittings were mostly 1.6 to 3 times too large."}, "notes": ["The gradients are for atoms at rest. Vzz is the tensor's principal value of largest size. A coupling is the size of eQVzz/h, for the isotope's tabulated quadrupole moment Q (Stone, IAEA, INDC(NDS)-0833, 2021). A site's number counts its element's sites in the structure's order.", "We haven't compared a gradient at Fr with measurement, so the known error doesn't cover it.", "The values leave out spin–orbit coupling.", "The remaining notes are on the crystal's structure and ground state.", "Nearly all the compounds of Fr from which the hull is built are copies of like elements' compounds, so a missing competing phase is likelier than usual.", "In our tests on oxides, the gap in r²SCAN with a U missed measured ones by 0.5 eV on average, and was about as often too wide as too narrow."], "values": {"sites": {"Fr": {"Vzz_1e21_V_per_m2": -0.21, "asymmetry": 0.0}, "Al": {"Vzz_1e21_V_per_m2": 0.02, "asymmetry": 0.0, "Vzz_axis": "along c", "isotope": "27Al", "quadrupole_coupling_size_MHz": 0.07, "highest_NQR_line_MHz": 0.021}, "Cr": {"Vzz_1e21_V_per_m2": 0.26, "asymmetry": 0.0, "isotope": "53Cr", "quadrupole_coupling_size_MHz": 0.954, "highest_NQR_line_MHz": 0.477}, "O1": {"Vzz_1e21_V_per_m2": 3.27, "asymmetry": 0.0, "isotope": "17O", "quadrupole_coupling_size_MHz": 2.03, "highest_NQR_line_MHz": 0.608}, "O2": {"Vzz_1e21_V_per_m2": 4.91, "asymmetry": 0.4, "isotope": "17O", "quadrupole_coupling_size_MHz": 3.04, "highest_NQR_line_MHz": 0.885}}}, "structure": {"cell": {"a": 5.348, "c": 8.278}, "sites": [["Fr", "1a", 0, 0, 0], ["Al", "1b", 0, 0, 0.5], ["Cr", "2d", "1/3", "2/3", 0.304], ["O", "2d", "1/3", "2/3", 0.1104], ["O", "6i", 0.1643, 0.8357, 0.366]], "relaxed_in": "r²SCAN+U (U = 1 eV on Cr)", "starting_structure": "a guess, made by putting other elements into another crystal's structure, with its cell estimated from like compounds, by learned potentials and a fit to DFT's volumes"}, "ground_state": {"method": "r²SCAN+U", "program": "dft", "energy_above_hull_meV_per_atom": 0, "magnetic_order": "none"}, "notes_on_the_results": {"notes": ["By Löwdin's projections, Al's p orbital along the axis of Vzz holds 0.44 electrons, and the two across it 0.41 each on average. These counts move charge from anions to cations, so they compare only between sites with like neighbours, and to about 0.03 electron. In our tests an imbalance of under 0.2 electron followed the gradient poorly."]}, "run_times": {"this_property": ["r²SCAN+U single point with electric field gradients (12 atoms, 240 k-points): 25 s on 4 vCPUs (Intel Xeon).", "r²SCAN+U single point (12 atoms, 240 k-points): 30 s on 4 vCPUs (Intel Xeon).", "Together these used 3.7 vCPU-minutes."]}}